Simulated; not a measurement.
{"formula": "Co2CrTi3(PO4)6", "space_group": "R3", "property": "orbital make-up of the electronic states", "method": {"name": "r²SCAN+U (U = 2.3 eV on Co, 1 eV on Cr and 1.4 eV on Ti), with Löwdin's projections of the states", "program": "our DFT code", "known_error": "In our tests on eleven compounds of Cr to Ni, VASP's U, which acts on other orbitals than our DFT code's, gave the d states 1 to 9 points more of the valence edge, in one made the lowest empty state another band's, and moved the d states' centre up by up to 0.4 eV and the anion's p down by up to 0.6 in the five where those were compared, while another choice of orbitals often changes a share by 10 to 60% of itself."}, "notes": ["Our DFT code projects the states on free atoms' orbitals, made orthogonal by Löwdin's method, and our own script averages over energy, so counts and shares are approximate.", "A shell's centre is the mean energy of the middle 80% of its filled states, over all its element's atoms, and its marks are the means around their 10% and 90% points. Its count includes its share of the bonds, so a formally empty shell has one too.", "What a shell has below the lowest energy that is counted, as in the 2s bands of N, O and F, is left out, so its count can be short.", "Energies are from the valence-band top, and states are counted down to −12 eV. A shell may have gaps between its marks, so its centre is a mean and needn't be a level. Weight in a distant band can pull a mark far out, and the centre too.", "The U lowers the filled states of the shell that it acts on and raises the empty ones, so these figures depend on its size.", "The shares of the highest filled and the lowest empty state are means over any states that are degenerate with them. Those within 0.3 eV can differ, since a flatter band nearby can outweigh that state.", "The rest of the states lies in shells that aren't named, such as most elements' outer s, or in no orbital, as between the atoms. Most metals' empty p shells aren't projected on, so their neighbours' counts and shares take in part of that weight.", "The remaining notes are on the crystal's structure and ground state.", "In our tests on oxides, the gap in r²SCAN with a U missed measured ones by 0.5 eV on average, and was about as often too wide as too narrow.", "r²SCAN+U can choose the wrong magnetic order, or give one to a crystal that really has none."], "caution": "The crystal's structure or ground state is in some doubt; see the notes after the results.", "values": {"filled_shells": {"Co 3d": {"electrons_per_atom": 7.1, "centre_eV": -5.06, "lower_mark_eV": -7.6, "upper_mark_eV": -3.0}, "Cr 3d": {"electrons_per_atom": 4.0, "centre_eV": -4.14, "lower_mark_eV": -8.1, "upper_mark_eV": -2.0}, "Ti 3d": {"electrons_per_atom": 1.9, "centre_eV": -5.78, "lower_mark_eV": -9.6, "upper_mark_eV": -0.6}, "P 3p": {"electrons_per_atom": 1.0, "centre_eV": -7.85, "lower_mark_eV": -9.1, "upper_mark_eV": -5.0}, "O 2p": {"electrons_per_atom": 5.0, "centre_eV": -5.62, "lower_mark_eV": -9.2, "upper_mark_eV": -3.2}}, "shares_within_0.3_eV_of_the_valence_band_top_percent": {"Ti 3d": 86, "O 2p": 9, "P 3p": 1, "the rest": 4}, "shares_within_0.3_eV_of_the_conduction_band_bottom_percent": {"Ti 3d": 77, "O 2p": 11, "Co 3d": 6, "P 3p": 2, "Cr 3d": 1, "the rest": 4}, "shares_of_the_highest_filled_state_percent": {"Ti 3d": 85, "O 2p": 9, "P 3p": 1, "the rest": 4}, "shares_of_the_lowest_empty_state_percent": {"Ti 3d": 83, "O 2p": 12, "the rest": 5}, "other_spins_edge_below_the_valence_band_top_eV": 2.58, "other_spins_edge_above_the_conduction_band_bottom_eV": 0.19, "top_and_bottom_have_opposite_spins": false}, "structure": {"cell": {"a": 8.566, "c": 20.526}, "sites": [["Co", "3a", 0, 0, -0.0006], ["Co", "3a", 0, 0, 0.4983], ["Cr", "3a", 0, 0, 0.6389], ["Ti", "3a", 0, 0, 0.1448], ["Ti", "3a", 0, 0, 0.3572], ["Ti", "3a", 0, 0, 0.8538], ["P", "9b", 0.0038, 0.2938, 0.7473], ["P", "9b", 0.0009, 0.703, 0.2504], ["O", "9b", 0.017, 0.1956, 0.8082], ["O", "9b", 0.004, 0.1975, 0.6862], ["O", "9b", 0.0032, 0.7994, 0.312], ["O", "9b", 0.0231, 0.1912, 0.4247], ["O", "9b", 0.0117, 0.8334, 0.9215], ["O", "9b", 0.1477, 0.6754, 0.8569], ["O", "9b", 0.1698, 0.4869, 0.7431], ["O", "9b", 0.1694, 0.6854, 0.24]], "relaxed_in": "r²SCAN+U (U = 2.3 eV on Co, 1 eV on Cr and 1.4 eV on Ti)", "starting_structure": "a calculated one from the Materials Project"}, "ground_state": {"method": "r²SCAN+U", "program": "our DFT code", "energy_above_hull_meV_per_atom": 11, "magnetic_order": "ferromagnetic", "kind_of_order_is_decided_in_this_method": false}, "notes_on_the_results": {"notes": ["The remaining notes are on the crystal's structure and ground state.", "The lowest calculated mixture of competing phases rests on the fitted energy of Co, with which that metal's compounds are usually off by 0.1 eV for each of its atoms, and seldom by over 0.3. Alloys and other metal-rich compounds of Co are left out in r²SCAN+U, and one of them might lower the mixture.", "The magnetic order is undecided, since the lowest states are too close to rank with confidence.", "The electrons with a U may settle in several states, and this is the lowest that a search found in this cell."]}, "run_times": {"this_property": ["Our DFT code, r²SCAN+U single point with density of states (36 atoms, 5×5×5 k-mesh, 8×8×8 k-mesh for the density of states, spin-polarised): 14 min on 16 vCPUs (AMD EPYC)."]}}